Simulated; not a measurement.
{"formula": "Ba4Ag3Ge20", "space_group": "Pm-3n", "property": "relaxed structure and ground state", "method": {"name": "AM05", "program": "VASP 6.6.1", "in_general": "The crystal is relaxed with density functional theory in VASP, a plane-wave PAW code, using AM05, a GGA functional, with spin. DFT starts from a learned potential's guess (PET-MAD or PET-OMat) where that lies near the starting structure, and from the starting structure too where the guess goes far. A few collinear magnetic orders are tried wherever a moment survives, and the relaxation keeps the starting symmetry unless such an order lowers it. All this is at 0 K, for perfectly ordered crystals, without zero-point energy, spin–orbit coupling, a Hubbard U or long-range dispersion forces. VASP gives the energies, forces and stresses, and our own optimiser moves the atoms and the cell, with the stress corrected for the finite cutoff."}, "values": {"volume_Å3_per_atom": 23.43, "density_g_per_cm3": 6.1, "formation_energy_eV_per_atom": -0.282, "band_gap_eV": 0.0, "magnetic_order": "none"}, "structure": {"cell": {"a": 10.816}, "sites": [["Ba", "2a", 0, 0, 0], ["Ba", "6c", 0.25, 0, 0.5], ["Ag", "6d", 0.25, 0.5, 0], ["Ge", "16i", 0.183, 0.183, 0.183], ["Ge", "24k", 0, 0.1155, 0.308]], "relaxed_in": "AM05", "starting_structure": "a calculated one from the Materials Project", "before_relaxation": {"space_group": "Pm-3n", "cell": {"a": 11.02}, "sites": [["Ba", "2a", 0, 0, 0], ["Ba", "6c", 0.25, 0, 0.5], ["Ag", "6d", 0.25, 0.5, 0], ["Ge", "16i", 0.1829, 0.1829, 0.1829], ["Ge", "24k", 0, 0.1152, 0.3073]]}}, "notes_on_the_results": {"notes": ["Relaxed Ba₄Ag₃Ge₂₀: space group Pm-3n, 54 atoms in the primitive cell, 23.43 Å³ per atom, 6.10 g/cm³", "Neighbours: Ba1 has 20 Ge (8 at 3.43 and 12 at 3.56 Å). Ba2 has 20 Ge (8 at 3.63, 8 at 4.02 and 4 at 4.21 Å) and 4 Ag at 3.82 Å. Ag has 4 Ge at 2.54 Å and 4 Ba at 3.82 Å. Ge1 has 4 Ge at 2.51 Å, 4 Ba (1 at 3.43 and 3 at 4.02 Å) and 3 Ag at 4.02 Å [9 more Ge at 3.96 to 4.06 Å]. Ge2 has 3 Ge (1 at 2.50 and 2 at 2.51 Å), 1 Ag at 2.54 Å and 4 Ba (1 at 3.56, 2 at 3.63 and 1 at 4.21 Å) [11 more Ge at 4.02 to 4.15 Å].", "Formation energy: −0.282 eV per atom, from bcc Ba (space group Im-3m), fcc Ag (space group Fm-3m) and Ge (space group Fd-3m).", "Magnetism: no moments survive from a start with parallel spins.", "Band gap (AM05): none, so it is a metal. The density of states at the Fermi level, averaged over about 0.1 eV, is 0.30 per eV per atom."]}, "run_times": {"this_calculation": ["The learned potential PET-MAD, first guess at the structure, which DFT may not use (54 atoms): 9 s on 4 vCPUs (AMD EPYC).", "VASP, AM05 single point, 2 runs (54 atoms): 5.5 min (4 k-points, spin-polarised, light settings) and 20 min (54 k-points) on 32 vCPUs (AMD EPYC).", "The learned potential PET-OMat, finite-difference Hessian to precondition DFT's relaxation (54 atoms): 8 s on 4 vCPUs (AMD EPYC).", "VASP, AM05 relaxation (54 atoms, 3×3×3 k-mesh, 13 steps): 72 min on 32 vCPUs (AMD EPYC).", "VASP, AM05 single point with band energies (54 atoms, 54 k-points, bands at 26 k-points): 79 min on 32 vCPUs (AMD EPYC).", "Together these used 95 vCPU-hours."]}}